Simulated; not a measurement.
{"material": "Ni(111) on CaZrO₃(001) (orthorhombic perovskite structure)", "family": "metal films on oxides and halides", "design": {"metal": "Ni(111)", "substrate": "CaZrO3(001)"}, "interface": "Ni(111) on CaZrO₃(001) (orthorhombic perovskite structure)", "metal_structure": "fcc", "model": "A clean film on a clean face, at 0 K. It is strained to a common cell with at least six of its atoms to a layer, and never to a smaller one or a multiple of that, even where the two lattices match, so it usually meets the face at many different sites. The work of adhesion is the work to part them, or twice the metal's surface energy if that is less. The contact angle follows from it by the Young–Dupré equation.", "method": "r²SCAN+rVV10 with PAW at 450 eV, in the DFT code. The learned potential PET-MAD searched for the face's reconstruction and the film's placing, and DFT relaxed the lowest that it found, with the ceramic's lower half held and the film's outer layers rigid. There is no dipole correction. Each material's crystal and surface energy, and an insulator's band edges, were calculated once beforehand, and aren't among this design's timed runs.", "check_against_measurements": {"summary": "The work of adhesion was compared with published wetting, mostly read at second hand (Harding 1970, Ogino 1973, Li 1992, Gladkikh 2015, and others). Nearly all is of liquid drops, whose works were divided by 0.78, the median ratio of the liquids' measured tensions to the calculated surface energies. On 46 pairs, changes were 0.73 J/m² off, against 0.84 for predicting none, but changes of substrate alone were no better than predicting none, and Fe, Co and Ni on silica came out about 1 J/m² too low. So the least change is supported only for a change of metal. A single contact angle, fitted to all pairs, does better, at 0.60. Pairs that reacted in the laboratory were left out, though some are allowed here, such as Ti on MgO. The angle was not scored, and the height and the barrier are unchecked. Three pairs that were found later, on Y₂O₃ and BaTiO₃, were missed by 0.4 to 0.6 J/m², and leave those figures nearly as they are. Only 16 of the listed crystals were compared, so the rest are unchecked, as are films of Sb, Bi and compounds.", "properties": {"work of adhesion": {"bar": "missed, with an error in a change of 0.73 J/m² where at most 0.45 was allowed, and 73% of signs right where 80% were needed", "least_change_taken_as_resolved": "0.8 J/m²"}}, "failed": {"a work of adhesion's change between two substrates": "an error in a change of 0.68 J/m², against a bar of 0.45 and 0.60 for predicting no change"}}, "known_limit": "The work to part is the strained film's, while the metal's surface energy is the unstrained one. The contact angle, the cap on the work of adhesion and any interface energy therefore mix the two, and may be biased where the strain changes the film's area by over 5%, as it does in this cell. The size of that bias wasn't calculated.", "warnings": ["The pair was screened for reactions by a potential with no spin, which can miss this metal's."], "work_of_adhesion_J_per_m2": 1.46, "work_to_part_J_per_m2": 1.46, "work_to_part_before_sides_relax_J_per_m2": 2.06, "work_to_part_by_PET_MAD_J_per_m2": 1.18, "given_back_as_sides_relax_J_per_m2": {"film": 0.21, "ceramic": 0.39}, "contact_angle_degrees": 114, "metal_surface_energy_J_per_m2": 2.47, "ceramic_surface_energy_mean_of_both_faces_J_per_m2": 1.5, "first_layer_above_highest_ceramic_atom_angstrom": 1.72, "first_layer_to_nearest_ceramic_atom": {"Ni–O": {"least_angstrom": 1.9, "mean_angstrom": 2.64, "film_atoms": 28, "film_atoms_near_the_least": 11, "near_means_within_angstrom": 0.35}, "Ni–Ca": {"least_angstrom": 2.77, "mean_angstrom": 3.41, "film_atoms": 28, "film_atoms_near_the_least": 7, "near_means_within_angstrom": 0.35}, "Ni–Zr": {"least_angstrom": 2.82, "mean_angstrom": 3.47, "film_atoms": 28, "film_atoms_near_the_least": 8, "near_means_within_angstrom": 0.35}}, "in_the_top_angstrom_of_a_cell_of_the_bare_face": "4 O, 2 Ca and 2 Zr", "area_angstrom2": 138.0, "film_principal_strains": [0.0063, -0.0589], "angle_as_laid_between_film_shortest_in_plane_bond_and_face_shortest_repeat_degrees": 0.0, "k_mesh": [3, 2, 1], "electron_barrier_with_HSE06_edges_eV": 2.09, "ceramic_HSE06_gap_on_its_mesh_eV": 5.66, "barrier_range_over_the_middle_atoms_eV": 0.62, "barrier_definition": "The bulk's HSE06 conduction edge, lined up on the electrostatic potential at the slab's middle atoms, less the slab's r²SCAN+rVV10 Fermi level. The range is the span of those atoms' line-ups. That span is between single sites of a thin, relaxed slab, and isn't the mean's error. In 173 test designs the innermost atoms alone moved the mean by at most about 0.25 eV.", "bulk_HSE06_and_r2SCAN_edges_seconds_on_16_CPUs": 69, "crystals": ["CaZrO₃ is indexed in Pnma, with a = 5.755 Å, b = 7.991 Å, c = 5.565 Å, as DFT relaxed it. It started from the Crystallography Open Database's entry 1532747, which PET-MAD relaxed first."], "structure_relaxed_by_PET_MAD": {"cell_angstrom": [[0.0, 7.991, 0.0], [-17.266, 0.0, 0.0], [0.0, 0.0, 28.95]], "elements": ["O", "O", "O", "O", "O", "O", "O", "O", "O", "Ca", "Ca", "Ca", "Zr", "Zr", "Zr", "Zr", "Zr", "Zr", "Ca", "Ca", "Ca", "O", "O", "O", "O", "O", "O", "O", "O", "O", "O", "O", "O", "O", "O", "O", "O", "O", "O", "Ca", "Ca", "Ca", "Zr", "Zr", "Zr", "Zr", "Zr", "Zr", "Ca", "Ca", "Ca", "O", "O", "O", "O", "O", "O", "O", "O", "O", "O", "O", "O", "O", "O", "O", "O", "O", "O", "Ca", "Ca", "Ca", "Zr", "Zr", "Zr", "Zr", "Zr", "Zr", "Ca", "Ca", "Ca", "O", "O", "O", "O", "O", "O", "O", "O", "O", "O", "O", "O", "O", "O", "O", "O", "O", "O", "Ca", "Ca", "Ca", "Zr", "Zr", "Zr", "Zr", "Zr", "Zr", "Ca", "Ca", "Ca", "O", "O", "O", "O", "O", "O", "O", "O", "O", "Ni", "Ni", "Ni", "Ni", "Ni", "Ni", "Ni", "Ni", "Ni", "Ni", "Ni", "Ni", "Ni", "Ni", "Ni", "Ni", "Ni", "Ni", "Ni", "Ni", "Ni", "Ni", "Ni", "Ni", "Ni", "Ni", "Ni", "Ni", "Ni", "Ni", "Ni", "Ni", "Ni", "Ni", "Ni", "Ni", "Ni", "Ni", "Ni", "Ni", "Ni", "Ni", "Ni", "Ni", "Ni", "Ni", "Ni", "Ni", "Ni", "Ni", "Ni", "Ni", "Ni", "Ni", "Ni", "Ni", "Ni", "Ni", "Ni", "Ni", "Ni", "Ni", "Ni", "Ni", "Ni", "Ni", "Ni", "Ni", "Ni", "Ni", "Ni", "Ni", "Ni", "Ni", "Ni", "Ni", "Ni", "Ni", "Ni", "Ni", "Ni", "Ni", "Ni", "Ni", "Ni", "Ni", "Ni", "Ni", "Ni", "Ni", "Ni", "Ni", "Ni", "Ni", "Ni", "Ni", "Ni", "Ni", "Ni", "Ni", "Ni", "Ni", "Ni", "Ni", "Ni", "Ni", "Ni", "Ni", "Ni", "Ni", "Ni", "Ni"], "positions_angstrom": [[-6.602, 3.932, 5.5], [-0.846, 3.932, 5.5], [-12.357, 3.932, 5.5], [-6.602, 0.064, 5.5], [-0.846, 0.064, 5.5], [-12.357, 0.064, 5.5], [-8.854, 5.993, 5.687], [-3.098, 5.993, 5.687], [-14.609, 5.993, 5.687], [-11.269, 1.998, 6.229], [-5.513, 1.998, 6.229], [-17.024, 1.998, 6.229], [-8.348, 7.918, 6.335], [-2.593, 7.918, 6.335], [-14.103, 7.918, 6.335], [-8.348, 4.067, 6.335], [-2.593, 4.067, 6.335], [-14.104, 4.067, 6.335], [-5.456, 5.993, 6.01], [-16.966, 5.993, 6.01], [-11.211, 5.993, 6.01], [-8.883, 1.997, 6.313], [-3.128, 1.997, 6.313], [-14.638, 1.997, 6.313], [-10.289, 4.354, 7.431], [-4.534, 4.354, 7.431], [-16.044, 4.354, 7.431], [-10.289, 7.632, 7.431], [-4.534, 7.632, 7.431], [-16.044, 7.632, 7.431], [-7.583, 4.357, 8.133], [-1.828, 4.357, 8.133], [-13.339, 4.357, 8.133], [-7.583, 7.628, 8.133], [-1.828, 7.628, 8.133], [-13.338, 7.628, 8.133], [-6.031, 1.998, 8.465], [-0.276, 1.998, 8.465], [-11.786, 1.998, 8.465], [-8.938, 5.993, 9.084], [-3.182, 5.993, 9.084], [-14.693, 5.993, 9.084], [-11.448, 0.003, 9.065], [-5.693, 0.003, 9.065], [-17.203, 0.003, 9.065], [-11.448, 3.992, 9.065], [-5.693, 3.992, 9.065], [-17.204, 3.992, 9.065], [-8.31, 1.997, 9.221], [-2.555, 1.997, 9.221], [-14.065, 1.997, 9.221], [-11.287, 5.993, 9.666], [-5.532, 5.993, 9.666], [-17.042, 5.993, 9.666], [-9.781, 3.535, 10.206], [-4.026, 3.535, 10.206], [-15.537, 3.535, 10.206], [-9.781, 0.461, 10.206], [-4.026, 0.461, 10.206], [-15.537, 0.461, 10.206], [-6.899, 3.517, 10.787], [-1.155, 3.51, 10.797], [-12.684, 3.517, 10.783], [-6.9, 0.477, 10.787], [-1.158, 0.488, 10.793], [-12.685, 0.48, 10.781], [-8.362, 5.993, 11.335], [-2.609, 5.994, 11.366], [-14.189, 5.992, 11.338], [-11.231, 1.996, 11.828], [-5.488, 1.993, 11.824], [-16.977, 1.993, 11.886], [-8.594, 0.006, 11.905], [-2.823, 0.02, 11.904], [-14.357, 0.004, 11.925], [-8.594, 3.987, 11.906], [-2.824, 3.974, 11.905], [-14.355, 3.989, 11.923], [-6.008, 5.99, 11.958], [-0.226, 5.99, 11.921], [-11.794, 5.994, 11.958], [-8.866, 1.998, 12.491], [-3.194, 1.998, 12.482], [-14.648, 1.997, 12.512], [-10.394, 4.394, 12.914], [-4.577, 4.471, 13.049], [-16.207, 4.384, 12.959], [-10.391, 7.596, 12.918], [-4.587, 7.526, 13.04], [-16.22, 7.612, 12.945], [-7.353, 4.347, 13.551], [-1.706, 4.241, 13.612], [-13.108, 4.381, 13.534], [-7.363, 7.647, 13.561], [-1.711, 7.751, 13.615], [-13.1, 7.584, 13.522], [-5.893, 1.997, 14.225], [-0.192, 2.0, 14.304], [-11.727, 1.995, 14.198], [-8.488, 5.991, 14.828], [-2.812, 5.989, 14.691], [-14.111, 5.986, 14.86], [-11.328, 8.009, 14.691], [-5.616, 7.984, 14.716], [-17.134, 7.982, 14.752], [-11.32, 3.969, 14.69], [-5.617, 3.996, 14.715], [-17.139, 4.007, 14.751], [-8.28, 1.984, 14.719], [-2.585, 1.989, 14.686], [-14.086, 2.013, 14.732], [-11.482, 5.99, 15.231], [-5.934, 5.993, 15.258], [-0.415, 5.998, 15.256], [-9.434, 3.848, 15.4], [-3.768, 3.87, 15.712], [-15.206, 3.94, 15.405], [-9.449, 0.133, 15.418], [-3.766, 0.079, 15.71], [-15.191, 0.063, 15.365], [-18.33, 13.981, 17.119], [-18.413, 9.997, 17.395], [-19.659, 8.005, 17.166], [-20.858, 13.977, 17.549], [-19.658, 11.984, 17.168], [-20.873, 9.986, 17.562], [-22.107, 8.015, 17.352], [-23.377, 13.982, 17.177], [-22.104, 11.967, 17.346], [-23.395, 9.995, 17.384], [-24.584, 7.995, 17.375], [-25.834, 13.979, 17.576], [-24.595, 11.972, 17.36], [-25.812, 9.984, 17.573], [-27.051, 8.008, 17.249], [-28.401, 13.973, 17.154], [-27.046, 11.96, 17.231], [-28.348, 9.997, 17.424], [-29.579, 7.999, 17.386], [-30.794, 13.99, 17.576], [-29.604, 11.956, 17.364], [-30.765, 9.981, 17.528], [-32.038, 8.008, 17.182], [-15.952, 13.99, 17.522], [-32.039, 11.966, 17.214], [-16.001, 9.98, 17.472], [-17.227, 8.003, 17.486], [-17.204, 11.963, 17.476], [-17.233, 14.536, 19.444], [-17.217, 10.549, 19.47], [-18.473, 8.561, 19.401], [-19.631, 14.557, 19.392], [-18.48, 12.557, 19.339], [-19.658, 10.566, 19.453], [-20.893, 8.536, 19.443], [-22.155, 14.545, 19.418], [-20.897, 12.547, 19.438], [-22.149, 10.552, 19.457], [-23.358, 8.549, 19.389], [-24.567, 14.538, 19.432], [-23.354, 12.549, 19.336], [-24.585, 10.552, 19.471], [-25.844, 8.521, 19.437], [-27.113, 14.547, 19.403], [-25.846, 12.534, 19.434], [-27.087, 10.555, 19.451], [-28.294, 8.551, 19.388], [-29.507, 14.54, 19.442], [-28.289, 12.548, 19.311], [-29.529, 10.554, 19.47], [-30.786, 8.531, 19.425], [-32.013, 14.55, 19.49], [-30.781, 12.533, 19.436], [-32.014, 10.555, 19.448], [-15.96, 8.542, 19.431], [-15.963, 12.542, 19.443], [-15.973, 7.137, 21.448], [-15.973, 11.133, 21.448], [-17.206, 9.135, 21.448], [-18.439, 7.137, 21.448], [-17.206, 13.13, 21.448], [-18.439, 11.133, 21.448], [-19.672, 9.135, 21.448], [-20.906, 7.137, 21.448], [-19.672, 13.13, 21.448], [-20.906, 11.133, 21.448], [-22.139, 9.135, 21.448], [-23.372, 7.137, 21.448], [-22.139, 13.13, 21.448], [-23.372, 11.133, 21.448], [-24.606, 9.135, 21.448], [-25.839, 7.137, 21.448], [-24.606, 13.13, 21.448], [-25.839, 11.133, 21.448], [-27.072, 9.135, 21.448], [-28.306, 7.137, 21.448], [-27.072, 13.13, 21.448], [-28.306, 11.133, 21.448], [-29.539, 9.135, 21.448], [-30.772, 7.137, 21.448], [-29.539, 13.13, 21.448], [-30.772, 11.133, 21.448], [-32.005, 9.135, 21.448], [-32.005, 13.13, 21.448], [-18.439, 13.796, 23.45], [-18.439, 9.801, 23.45], [-19.672, 7.803, 23.45], [-20.906, 13.796, 23.45], [-19.672, 11.799, 23.45], [-20.906, 9.801, 23.45], [-22.139, 7.803, 23.45], [-23.372, 13.796, 23.45], [-22.139, 11.799, 23.45], [-23.372, 9.801, 23.45], [-24.606, 7.803, 23.45], [-25.839, 13.796, 23.45], [-24.606, 11.799, 23.45], [-25.839, 9.801, 23.45], [-27.072, 7.803, 23.45], [-28.306, 13.796, 23.45], [-27.072, 11.799, 23.45], [-28.306, 9.801, 23.45], [-29.539, 7.803, 23.45], [-30.772, 13.796, 23.45], [-29.539, 11.799, 23.45], [-30.772, 9.801, 23.45], [-32.005, 7.803, 23.45], [-15.973, 13.796, 23.45], [-32.005, 11.799, 23.45], [-15.973, 9.801, 23.45], [-17.206, 7.803, 23.45], [-17.206, 11.799, 23.45]]}, "structure_relaxed_by_DFT": {"cell_angstrom": [[0.0, 7.991, 0.0], [-17.266, 0.0, 0.0], [0.0, 0.0, 28.95]], "elements": ["O", "O", "O", "O", "O", "O", "O", "O", "O", "Ca", "Ca", "Ca", "Zr", "Zr", "Zr", "Zr", "Zr", "Zr", "Ca", "Ca", "Ca", "O", "O", "O", "O", "O", "O", "O", "O", "O", "O", "O", "O", "O", "O", "O", "O", "O", "O", "Ca", "Ca", "Ca", "Zr", "Zr", "Zr", "Zr", "Zr", "Zr", "Ca", "Ca", "Ca", "O", "O", "O", "O", "O", "O", "O", "O", "O", "O", "O", "O", "O", "O", "O", "O", "O", "O", "Ca", "Ca", "Ca", "Zr", "Zr", "Zr", "Zr", "Zr", "Zr", "Ca", "Ca", "Ca", "O", "O", "O", "O", "O", "O", "O", "O", "O", "O", "O", "O", "O", "O", "O", "O", "O", "O", "Ca", "Ca", "Ca", "Zr", "Zr", "Zr", "Zr", "Zr", "Zr", "Ca", "Ca", "Ca", "O", "O", "O", "O", "O", "O", "O", "O", "O", "Ni", "Ni", "Ni", "Ni", "Ni", "Ni", "Ni", "Ni", "Ni", "Ni", "Ni", "Ni", "Ni", "Ni", "Ni", "Ni", "Ni", "Ni", "Ni", "Ni", "Ni", "Ni", "Ni", "Ni", "Ni", "Ni", "Ni", "Ni", "Ni", "Ni", "Ni", "Ni", "Ni", "Ni", "Ni", "Ni", "Ni", "Ni", "Ni", "Ni", "Ni", "Ni", "Ni", "Ni", "Ni", "Ni", "Ni", "Ni", "Ni", "Ni", "Ni", "Ni", "Ni", "Ni", "Ni", "Ni", "Ni", "Ni", "Ni", "Ni", "Ni", "Ni", "Ni", "Ni", "Ni", "Ni", "Ni", "Ni", "Ni", "Ni", "Ni", "Ni", "Ni", "Ni", "Ni", "Ni", "Ni", "Ni", "Ni", "Ni", "Ni", "Ni", "Ni", "Ni", "Ni", "Ni", "Ni", "Ni", "Ni", "Ni", "Ni", "Ni", "Ni", "Ni", "Ni", "Ni", "Ni", "Ni", "Ni", "Ni", "Ni", "Ni", "Ni", "Ni", "Ni", "Ni", "Ni", "Ni", "Ni", "Ni", "Ni", "Ni"], "positions_angstrom": [[-6.602, 3.932, 5.5], [-0.846, 3.932, 5.5], [-12.357, 3.932, 5.5], [-6.602, 0.064, 5.5], [-0.846, 0.064, 5.5], [-12.357, 0.064, 5.5], [-8.854, 5.993, 5.687], [-3.098, 5.993, 5.687], [-14.609, 5.993, 5.687], [-11.269, 1.998, 6.229], [-5.513, 1.998, 6.229], [-17.024, 1.998, 6.229], [-8.348, 7.918, 6.335], [-2.593, 7.918, 6.335], [-14.103, 7.918, 6.335], [-8.348, 4.067, 6.335], [-2.593, 4.067, 6.335], [-14.104, 4.067, 6.335], [-5.456, 5.993, 6.01], [-16.966, 5.993, 6.01], [-11.211, 5.993, 6.01], [-8.883, 1.997, 6.313], [-3.128, 1.997, 6.313], [-14.638, 1.997, 6.313], [-10.289, 4.354, 7.431], [-4.534, 4.354, 7.431], [-16.044, 4.354, 7.431], [-10.289, 7.632, 7.431], [-4.534, 7.632, 7.431], [-16.044, 7.632, 7.431], [-7.583, 4.357, 8.133], [-1.828, 4.357, 8.133], [-13.339, 4.357, 8.133], [-7.583, 7.628, 8.133], [-1.828, 7.628, 8.133], [-13.338, 7.628, 8.133], [-6.031, 1.998, 8.465], [-0.276, 1.998, 8.465], [-11.786, 1.998, 8.465], [-8.938, 5.993, 9.084], [-3.182, 5.993, 9.084], [-14.693, 5.993, 9.084], [-11.448, 0.003, 9.065], [-5.693, 0.003, 9.065], [-17.203, 0.003, 9.065], [-11.448, 3.992, 9.065], [-5.693, 3.992, 9.065], [-17.204, 3.992, 9.065], [-8.31, 1.997, 9.221], [-2.555, 1.997, 9.221], [-14.065, 1.997, 9.221], [-11.287, 5.993, 9.666], [-5.532, 5.993, 9.666], [-17.042, 5.993, 9.666], [-9.781, 3.535, 10.206], [-4.026, 3.535, 10.206], [-15.537, 3.535, 10.206], [-9.781, 0.461, 10.206], [-4.026, 0.461, 10.206], [-15.537, 0.461, 10.206], [-6.893, 3.513, 10.78], [-1.148, 3.505, 10.787], [-12.676, 3.509, 10.773], [-6.892, 0.478, 10.782], [-1.149, 0.491, 10.787], [-12.677, 0.484, 10.773], [-8.361, 5.992, 11.324], [-2.603, 5.993, 11.355], [-14.181, 5.991, 11.326], [-11.219, 1.997, 11.819], [-5.478, 1.996, 11.811], [-16.957, 1.996, 11.864], [-8.59, 0.004, 11.896], [-2.817, 0.021, 11.893], [-14.346, 0.004, 11.914], [-8.589, 3.988, 11.897], [-2.818, 3.973, 11.894], [-14.345, 3.989, 11.913], [-6.024, 5.993, 11.949], [-0.239, 5.99, 11.912], [-11.801, 5.992, 11.954], [-8.854, 1.996, 12.486], [-3.187, 1.998, 12.477], [-14.638, 1.996, 12.511], [-10.394, 4.392, 12.886], [-4.577, 4.476, 13.013], [-16.204, 4.386, 12.919], [-10.39, 7.588, 12.89], [-4.579, 7.513, 13.016], [-16.21, 7.6, 12.914], [-7.36, 4.37, 13.546], [-1.708, 4.248, 13.604], [-13.113, 4.4, 13.522], [-7.365, 7.618, 13.553], [-1.714, 7.744, 13.61], [-13.108, 7.57, 13.515], [-5.907, 1.995, 14.22], [-0.173, 1.998, 14.288], [-11.731, 1.993, 14.196], [-8.537, 5.991, 14.811], [-2.816, 5.991, 14.679], [-14.129, 5.989, 14.844], [-11.314, 7.998, 14.653], [-5.605, 7.973, 14.668], [-17.104, 7.971, 14.699], [-11.31, 3.977, 14.651], [-5.603, 4.009, 14.665], [-17.109, 4.016, 14.698], [-8.293, 1.986, 14.71], [-2.559, 1.987, 14.672], [-14.092, 2.004, 14.733], [-11.423, 5.987, 15.193], [-5.876, 5.99, 15.25], [-0.362, 5.995, 15.215], [-9.448, 3.835, 15.378], [-3.774, 3.849, 15.676], [-15.204, 3.949, 15.385], [-9.458, 0.149, 15.392], [-3.783, 0.117, 15.697], [-15.196, 0.054, 15.37], [-18.343, 13.957, 17.136], [-18.425, 9.968, 17.485], [-19.672, 7.982, 17.21], [-20.858, 13.97, 17.575], [-19.67, 11.966, 17.204], [-20.887, 9.974, 17.584], [-22.105, 7.991, 17.393], [-23.367, 13.957, 17.211], [-22.1, 11.95, 17.381], [-23.397, 9.967, 17.465], [-24.583, 7.969, 17.452], [-25.829, 13.964, 17.582], [-24.586, 11.957, 17.447], [-25.811, 9.969, 17.594], [-27.044, 7.986, 17.277], [-28.369, 13.955, 17.19], [-27.038, 11.94, 17.26], [-28.339, 9.972, 17.5], [-29.57, 7.979, 17.446], [-30.783, 13.968, 17.586], [-29.582, 11.944, 17.437], [-30.765, 9.966, 17.55], [-32.04, 7.976, 17.222], [-15.965, 13.966, 17.564], [-32.039, 11.955, 17.232], [-15.994, 9.966, 17.534], [-17.238, 7.983, 17.527], [-17.226, 11.942, 17.521], [-17.229, 14.54, 19.484], [-17.21, 10.547, 19.528], [-18.469, 8.553, 19.456], [-19.642, 14.546, 19.434], [-18.473, 12.545, 19.397], [-19.673, 10.557, 19.495], [-20.894, 8.54, 19.481], [-22.148, 14.538, 19.455], [-20.898, 12.546, 19.47], [-22.145, 10.548, 19.498], [-23.353, 8.546, 19.439], [-24.575, 14.541, 19.462], [-23.36, 12.543, 19.402], [-24.597, 10.552, 19.526], [-25.845, 8.53, 19.48], [-27.102, 14.54, 19.434], [-25.849, 12.538, 19.466], [-27.082, 10.548, 19.484], [-28.299, 8.547, 19.441], [-29.516, 14.545, 19.475], [-28.3, 12.542, 19.372], [-29.538, 10.552, 19.524], [-30.793, 8.535, 19.455], [-32.017, 14.545, 19.509], [-30.792, 12.533, 19.451], [-32.015, 10.549, 19.481], [-15.968, 8.543, 19.476], [-15.975, 12.54, 19.476], [-15.974, 7.155, 21.501], [-15.974, 11.15, 21.501], [-17.208, 9.153, 21.501], [-18.441, 7.155, 21.501], [-17.208, 13.148, 21.501], [-18.441, 11.15, 21.501], [-19.674, 9.153, 21.501], [-20.907, 7.155, 21.501], [-19.674, 13.148, 21.501], [-20.907, 11.15, 21.501], [-22.141, 9.153, 21.501], [-23.374, 7.155, 21.501], [-22.141, 13.148, 21.501], [-23.374, 11.15, 21.501], [-24.607, 9.153, 21.501], [-25.84, 7.155, 21.501], [-24.607, 13.148, 21.501], [-25.84, 11.15, 21.501], [-27.074, 9.153, 21.501], [-28.307, 7.155, 21.501], [-27.074, 13.148, 21.501], [-28.307, 11.15, 21.501], [-29.54, 9.153, 21.501], [-30.774, 7.155, 21.501], [-29.54, 13.148, 21.501], [-30.774, 11.15, 21.501], [-32.007, 9.153, 21.501], [-32.007, 13.148, 21.501], [-18.441, 13.814, 23.502], [-18.441, 9.819, 23.502], [-19.674, 7.821, 23.502], [-20.907, 13.814, 23.502], [-19.674, 11.816, 23.502], [-20.907, 9.819, 23.502], [-22.141, 7.821, 23.502], [-23.374, 13.814, 23.502], [-22.141, 11.816, 23.502], [-23.374, 9.819, 23.502], [-24.607, 7.821, 23.502], [-25.84, 13.814, 23.502], [-24.607, 11.816, 23.502], [-25.84, 9.819, 23.502], [-27.074, 7.821, 23.502], [-28.307, 13.814, 23.502], [-27.074, 11.816, 23.502], [-28.307, 9.819, 23.502], [-29.54, 7.821, 23.502], [-30.774, 13.814, 23.502], [-29.54, 11.816, 23.502], [-30.774, 9.819, 23.502], [-32.007, 7.821, 23.502], [-15.974, 13.814, 23.502], [-32.007, 11.816, 23.502], [-15.974, 9.819, 23.502], [-17.208, 7.821, 23.502], [-17.208, 11.816, 23.502]]}, "notes_on_the_results": {"warnings": ["The ceramic's top, from which the height is taken, is at its highest O, and 0.20 Å above the bare face's. Of the atoms in its outer 1 Å, 2 of 12 O have risen by 0.18 to 0.20 Å, 8 of 12 O have sunk by 0.10 to 0.49 Å and 3 of 6 Ca have sunk by 0.13 to 0.30 Å. The rest have kept their heights within 0.1 Å."]}, "run_times": ["search of a film's placings with PET-MAD (232 atoms): 308 s on 16 vCPUs (AMD EPYC).", "r²SCAN+rVV10 relaxation of a slab, 3 runs (112 to 232 atoms): 133 to 997 s each on 60 vCPUs (AMD EPYC).", "r²SCAN+rVV10 relaxation of a slab, 2 runs (120 atoms): 118 to 905 s each on 16 vCPUs (AMD EPYC).", "r²SCAN+rVV10 levels of a slab (232 atoms): 368 s on 60 vCPUs (AMD EPYC)."]}